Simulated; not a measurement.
{"formula": "NaSrMnBr5", "space_group": "C2/c", "property": "electric field gradients and quadrupole couplings", "method": {"name": "r²SCAN+U+rVV10 (U = 1.7 eV on Mn)", "program": "dft", "known_error": "In our tests on 74 crystals, none a known magnet or with a U, 83 quadrupole couplings lay typically 10% from the measured ones, but small ones can be far off, and in four salts with nearly degenerate d orbitals Fe's Mössbauer splittings were mostly 1.6 to 3 times too large."}, "notes": ["The gradients are for atoms at rest. Vzz is the tensor's principal value of largest size. A coupling is the size of eQVzz/h, for the isotope's tabulated quadrupole moment Q (Stone, IAEA, INDC(NDS)-0833, 2021). A site's number counts its element's sites in the structure's order.", "The gradients are those of the magnetic state, whose order, uneven filling of the orbitals or slight distortion can give a site a gradient or an asymmetry that the structure's symmetry forbids. Where it makes a site's atoms differ, the largest is given. An NQR line leaves out the hyperfine field of that order, which would split it.", "The remaining notes are on the crystal's structure and ground state.", "In our tests on five chlorides and bromides, the gap in r²SCAN with a U was up to 1.5 eV too narrow.", "r²SCAN+U+rVV10 can choose the wrong magnetic order, or give one to a crystal that really has none."], "caution": "Some of these results are doubtful; see the notes after them.", "values": {"sites": {"Na": {"Vzz_1e21_V_per_m2": 0.85, "asymmetry": 0.72, "isotope": "23Na", "quadrupole_coupling_size_MHz": 2.13, "highest_NQR_line_MHz": 1.15}, "Sr": {"Vzz_1e21_V_per_m2": 3.76, "asymmetry": 0.93, "isotope": "87Sr", "quadrupole_coupling_size_MHz": 27.7, "highest_NQR_line_MHz": 4.27}, "Mn": {"Vzz_1e21_V_per_m2": 1.01, "asymmetry": 0.84, "isotope": "55Mn", "quadrupole_coupling_size_MHz": 8.09, "highest_NQR_line_MHz": 2.2}, "Br1": {"Vzz_1e21_V_per_m2": -8.63, "asymmetry": 0.15, "Vzz_axis": "at 90° to its shortest bond (to Na)", "isotope": "79Br", "quadrupole_coupling_size_MHz": 64.4, "highest_NQR_line_MHz": 32.3}, "Br2": {"Vzz_1e21_V_per_m2": 15.1, "asymmetry": 0.44, "Vzz_axis": "towards a neighbouring Mn", "isotope": "79Br", "quadrupole_coupling_size_MHz": 113, "highest_NQR_line_MHz": 58.2}, "Br3": {"Vzz_1e21_V_per_m2": 12.3, "asymmetry": 0.25, "Vzz_axis": "towards a neighbouring Mn", "isotope": "79Br", "quadrupole_coupling_size_MHz": 91.8, "highest_NQR_line_MHz": 46.3}}}, "structure": {"cell": {"a": 9.459, "b": 12.219, "c": 10.404, "beta": 113.92}, "sites": [["Na", "4e", 0, 0.3547, 0.25], ["Sr", "4a", 0, 0, 0], ["Mn", "4e", 0, 0.6767, 0.25], ["Br", "4e", 0, 0.1169, 0.25], ["Br", "8f", 0.1559, 0.2037, 0.6609], ["Br", "8f", 0.1607, 0.4512, 0.9443]], "relaxed_in": "r²SCAN+U+rVV10 (U = 1.7 eV on Mn)", "starting_structure": "a calculated one from the Alexandria database"}, "ground_state": {"method": "r²SCAN+U+rVV10", "program": "dft", "energy_above_hull_meV_per_atom": 101, "magnetic_order": "antiferromagnetic", "kind_of_order_is_decided_in_this_method": false}, "notes_on_the_results": {"notes": ["By Löwdin's projections, Br1's p orbital along the axis of Vzz holds 1.89 electrons, and the two across it 1.83 each on average; Br2's p orbital along the axis of Vzz holds 1.79 electrons, and the two across it 1.90 each on average; Br3's p orbital along the axis of Vzz holds 1.79 electrons, and the two across it 1.90 each on average. These counts move charge from anions to cations, so they compare only between sites with like neighbours, and to about 0.03 electron. In our tests an imbalance of under 0.2 electron followed the gradient poorly.", "Where the asymmetry is near 1, Vzz's sign and axis say little.", "The remaining notes are on the crystal's structure and ground state.", "The magnetic order is undecided, since the lowest states are too close to rank with confidence.", "The gap depends on the order: in r²SCAN+U+rVV10 and on the same k-points, another state, with a net moment of 5.0 μB per formula unit, has a gap that is 0.18 eV narrower."]}, "run_times": {"this_property": ["r²SCAN+U+rVV10 single point with electric field gradients (32 atoms, 48 k-points, spin-polarised): 58 s on 16 vCPUs (Intel Xeon).", "r²SCAN+U+rVV10 single point (32 atoms, 48 k-points, spin-polarised): 1.8 min on 16 vCPUs (Intel Xeon).", "Together these used 45 vCPU-minutes."]}}